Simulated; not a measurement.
{"formula": "MgMnBr6", "space_group": "P-31m", "property": "orbital make-up of the electronic states", "method": {"name": "r²SCAN+U+rVV10 (U = 1.7 eV on Mn), with Löwdin's projections of the states", "program": "our DFT code", "known_error": "In our tests on eleven compounds of Cr to Ni, VASP's U, which acts on other orbitals than our DFT code's, gave the d states 1 to 9 points more of the valence edge, in one made the lowest empty state another band's, and moved the d states' centre up by up to 0.4 eV and the anion's p down by up to 0.6 in the five where those were compared, while another choice of orbitals often changes a share by 10 to 60% of itself."}, "notes": ["Our DFT code projects the states on free atoms' orbitals, made orthogonal by Löwdin's method, and our own script averages over energy, so counts and shares are approximate.", "A shell's centre is the mean energy of the middle 80% of its filled states, over all its element's atoms, and its marks are the means around their 10% and 90% points. Its count includes its share of the bonds, so a formally empty shell has one too.", "Energies are from the valence-band top, and states are counted down to −12 eV, or −17 for Br 4p. A shell may have gaps between its marks, so its centre is a mean and needn't be a level. Weight in a distant band can pull a mark far out, and the centre too.", "The U lowers the filled states of the shell that it acts on and raises the empty ones, so these figures depend on its size.", "The shares of the highest filled and the lowest empty state are means over any states that are degenerate with them. Those within 0.3 eV can differ, since a flatter band nearby can outweigh that state.", "The rest of the states lies in shells that aren't named, such as most elements' outer s, or in no orbital, as between the atoms. Most metals' empty p shells aren't projected on, so their neighbours' counts and shares take in part of that weight.", "These states are calculated without spin–orbit coupling, which would split Br 4p.", "The remaining notes are on the crystal's structure and ground state.", "In our tests on five chlorides and bromides, the gap in r²SCAN with a U was up to 1.5 eV too narrow.", "r²SCAN+U+rVV10 can choose the wrong magnetic order, or give one to a crystal that really has none."], "caution": "The crystal's structure or ground state is in some doubt; see the notes after the results.", "values": {"filled_shells": {"Mn 3d": {"electrons_per_atom": 5.2, "centre_eV": -4.25, "lower_mark_eV": -5.1, "upper_mark_eV": -2.3}, "Br 4p": {"electrons_per_atom": 5.4, "centre_eV": -1.91, "lower_mark_eV": -3.9, "upper_mark_eV": -0.5}}, "shares_within_0.3_eV_of_the_valence_band_top_percent": {"Br 4p": 99}, "shares_within_0.3_eV_of_the_conduction_band_bottom_percent": {"Br 4p": 74, "Mn 3d": 25, "the rest": 1}, "shares_of_the_highest_filled_state_percent": {"Br 4p": 100}, "shares_of_the_lowest_empty_state_percent": {"Br 4p": 73, "Mn 3d": 26, "the rest": 2}, "other_spins_edge_below_the_valence_band_top_eV": 0.04, "other_spins_edge_above_the_conduction_band_bottom_eV": 2.14, "top_and_bottom_have_opposite_spins": false}, "structure": {"cell": {"a": 6.443, "c": 6.381}, "sites": [["Mg", "1a", 0, 0, 0], ["Mn", "1b", 0, 0, 0.5], ["Br", "6k", 0.3108, 0, 0.2697]], "relaxed_in": "r²SCAN+U+rVV10 (U = 1.7 eV on Mn)", "starting_structure": "a calculated one from the Alexandria database"}, "ground_state": {"method": "r²SCAN+U+rVV10", "program": "our DFT code", "energy_above_hull_meV_per_atom": 131, "magnetic_order": "ferromagnetic"}, "notes_on_the_results": {"notes": ["The remaining notes are on the crystal's structure and ground state.", "The crystal's relaxation began in space group C2/m with 8 atoms in the primitive cell, and ended within 0.03 Å of the higher symmetry of space group P-31m.", "The electrons with a U may settle in several states, and this is the lowest that a search found in this cell."]}, "run_times": {"this_property": ["Our DFT code, r²SCAN+U+rVV10 single point with density of states (8 atoms, 180 k-points, 900-point k-mesh for the density of states, spin-polarised): 62 s on 16 vCPUs (Intel Xeon)."]}}